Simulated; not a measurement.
{"formula": "NiIrO4", "space_group": "Cmmm", "property": "Mössbauer parameters", "of": {"nucleus": "193Ir"}, "method": {"name": "r²SCAN", "program": "dft", "known_error": "These runs use the DFT code's usual PAW data, as the ground state did."}, "notes": ["The hyperfine field rests on the calculated magnetic order, leaves out its orbital and dipolar parts, which can be as large, and isn't given as a value. It has hardly been tested at this nucleus, and may be several times off.", "Spin–orbit coupling is left out, which can move the gradients at and beside Ir. In our tests it moved some heavy elements' by next to nothing, and Bi's in Bi₂Se₃ by over half.", "The gradients are those of the magnetic state, whose order, uneven filling of the orbitals or slight distortion can give a site a gradient or an asymmetry that the structure's symmetry forbids.", "The gradient at Ir depends on how its open d shell is filled, which spin–orbit coupling, left out here, can change. In our tests on four salts of Fe with nearly degenerate d orbitals, the splittings were mostly 1.6 to 3 times too large.", "Where the asymmetry is near 1, the signs and Vzz's axis say little.", "The remaining notes are on the crystal's structure and ground state.", "r²SCAN+U can choose the wrong magnetic order, or give one to a crystal that really has none."], "caution": "The crystal's structure or ground state is in some doubt; see the notes after the results.", "structure": {"cell": {"a": 6.234, "b": 6.464, "c": 3.083}, "sites": [["Ni", "2a", 0, 0, 0], ["Ir", "2c", 0.5, 0, 0.5], ["O", "4h", 0.205, 0, 0.5], ["O", "4i", 0, 0.3095, 0]], "relaxed_in": "r²SCAN+U (U = 2.4 eV on Ni)", "starting_structure": "a calculated one from the Open Quantum Materials Database"}, "values": {"sites": {"Ir": {"isomer_shift_mm_per_s": 0.69, "quadrupole_splitting_mm_per_s": 4.93, "Vzz_1e21_V_per_m2": 28.8, "asymmetry": 0.84, "Vzz_axis": "along b", "contact_hyperfine_field_T": null}}}, "ground_state": {"method": "r²SCAN+U", "program": "dft", "energy_above_hull_meV_per_atom": 0, "magnetic_order": "antiferromagnetic"}, "notes_on_the_results": {"notes": ["The parameters are for atoms at rest. Velocities are for the γ ray of 73 keV. They are calculated without the U, on the structure and in the magnetic order that r²SCAN+U gave. The splitting has the sign of eQVzz, for the ground level's tabulated quadrupole moment Q of +751 mb (Stone, IAEA, INDC(NDS)-0833, 2021).", "At Ir the calculation gives a contact hyperfine field of size 20.8 T.", "By Löwdin's projections in the DFT code, Ir's d orbitals hold 6.68 electrons, and dxy + dx²−y² − (dxz + dyz)/2 − dz² is −0.17, with z along the axis of Vzz. These counts move charge from anions to cations, so they compare only between sites with like neighbours, and to about 0.03 electron. A positive imbalance makes Vzz more positive, but uneven p orbitals, which aren't counted, often outweigh it.", "The isomer shift is against Ir metal, from the density at the nucleus by a straight line that is fitted to the measured shifts of 7 sites. So few sites make the known error itself unsure, and five of them are complex ions, which we calculated in salts of our own choice.", "The remaining notes are on the crystal's structure and ground state.", "The crystal's relaxation began in space group P2/m with 6 atoms in the primitive cell, and ended within 0.03 Å of the higher symmetry of space group Cmmm.", "The electrons with a U may settle in several states, and this is the lowest that a search found in this cell.", "The crystal comes out as a metal with its U, which suits insulators: a U favours moments, and an order of charges or orbitals that would open a gap can be missed.", "We don't give the band gap with spin–orbit coupling, which is in doubt."]}, "run_times": {"this_property": ["r²SCAN single point with electric field gradients (12 atoms, 1,470 k-points, spin-polarised): 49 s on 16 vCPUs (Intel Xeon).", "r²SCAN single point with electric field gradients on a coarser k-mesh as a check (12 atoms, 720 k-points, spin-polarised): 1.7 min on 4 vCPUs (Intel Xeon).", "r²SCAN single point (12 atoms, 72 k-points, spin-polarised): 23 s on 4 vCPUs (AMD EPYC).", "r²SCAN single point, 2 runs (12 atoms, 720 k-points, spin-polarised): 40 to 49 s each on 16 vCPUs (AMD EPYC).", "Together these used 45 vCPU-minutes."]}}